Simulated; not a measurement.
{"formula": "K2AgPbBr6", "space_group": "P2_1/c", "property": "relaxed structure and formation energy", "method": {"name": "r²SCAN+rVV10", "program": "dft"}, "notes": ["A learned potential took the relaxation's first steps, and DFT finished it. No distortion of lower symmetry was looked for, except any that an order of spins or orbitals brings, so the crystal may be unstable against one.", "The values with spin–orbit coupling rest on a further run, with no atom moved. All the others leave it out. In our tests on four compounds of Pb, formation energies lay 0.12 eV per atom below measured enthalpies on average without the coupling, and 0.03 below with it.", "The hull is built from a list of measured and predicted phases of these elements, in the same method. Most of those were relaxed by a learned potential and then loosely by DFT, which in a few left the potential's cell as it was.", "In our tests the cohesive energies of 22 transition metals missed by 0.4 eV per atom on average, and a compound carries its elements' errors in proportion.", "Without spin–orbit coupling, which lowers free atoms of Tl, Pb, Bi and Po, the cohesive energy is too high.", "The states at the Fermi level are averaged over about 0.1 eV.", "A label such as Br1 counts that element's sites, in the structure's order.", "The formation energy is relative to bcc K, fcc Ag, fcc Pb and solid Br₂.", "Our list of phases has no other structure of this formula, so none was compared."], "caution": "Some of these results are doubtful; see the notes after them.", "values": {"formation_energy_eV_per_atom": -1.204, "energy_above_hull_meV_per_atom": 24, "cohesive_energy_eV_per_atom": 2.9, "band_gap_eV": 0.0, "states_at_fermi_level_per_eV_per_atom": 0.22, "unenhanced_sommerfeld_coefficient_mJ_per_K2_per_mol_of_atoms": 0.52, "density_g_per_cm3": 4.57, "volume_Å3_per_atom": 31.74, "magnetic_order": "none", "formation_energy_with_spin_orbit_eV_per_atom": -1.178, "band_gap_with_spin_orbit_eV": 0.0, "states_at_fermi_level_with_spin_orbit_per_eV_per_atom": 0.22, "dimensions_of_bonding": 3, "is_polar": false, "nearest_neighbours_Å": {"Ag–Br": 2.72, "Pb–Br": 2.88, "K–Br": 3.29}, "neighbours": {"K": "8 Br at 3.29 to 3.75 Å [1 more Br at 4.30 Å]", "Ag": "6 Br (2 at 2.72, 2 at 2.76 and 2 at 2.79 Å) [AgBr₆ octahedron]", "Pb": "6 Br (2 at 2.88, 2 at 2.90 and 2 at 2.91 Å) [PbBr₆ octahedron]", "Br1": "1 Ag at 2.79 Å, 1 Pb at 2.90 Å (Ag–Br–Pb 145°) and 3 K (1 at 3.31, 1 at 3.47 and 1 at 3.68 Å)", "Br2": "1 Ag at 2.76 Å, 1 Pb at 2.91 Å (Ag–Br–Pb 147°) and 3 K (1 at 3.32, 1 at 3.47 and 1 at 3.75 Å)", "Br3": "1 Ag at 2.72 Å, 1 Pb at 2.88 Å (Ag–Br–Pb 148°) and 2 K at 3.29 and 3.30 Å"}, "lowest_mixture_of_other_formulas": [{"formula": "KAgBr3", "space_group": "Pnma", "share_of_atoms": 0.5, "formation_energy_eV_per_atom": -1.013, "structure_is_from": "Alexandria"}, {"formula": "KPb2Br5", "space_group": "P2_1/c", "share_of_atoms": 0.4, "formation_energy_eV_per_atom": -1.308, "structure_is_from": "the Materials Project"}, {"formula": "KBr", "space_group": "Fm-3m", "share_of_atoms": 0.1, "formation_energy_eV_per_atom": -1.979, "structure_is_from": "the Materials Project"}], "energy_above_that_mixture_meV_per_atom": 24}, "structure": {"cell": {"a": 7.414, "b": 7.939, "c": 13.02, "beta": 124.08}, "sites": [["K", "4e", 0.2157, 0.0865, 0.7478], ["Ag", "2a", 0, 0, 0], ["Pb", "2d", 0.5, 0, 0.5], ["Br", "4e", 0.1314, 0.1996, 0.4495], ["Br", "4e", 0.2585, 0.6886, 0.4523], ["Br", "4e", 0.3427, 0.0182, 0.2416]], "relaxed_in": "r²SCAN+rVV10", "before_relaxation": {"source": "a calculated one from the Alexandria database", "space_group": "P2_1/c", "cell": {"a": 7.688, "b": 8.028, "c": 13.395, "beta": 124.72}, "sites": [["K", "4e", 0.223, 0.0741, 0.7477], ["Ag", "2a", 0, 0, 0], ["Pb", "2d", 0.5, 0, 0.5], ["Br", "4e", 0.1436, 0.2069, 0.4503], ["Br", "4e", 0.2483, 0.6964, 0.4526], ["Br", "4e", 0.3394, 0.0215, 0.2424]]}}, "notes_on_the_results": {"notes": ["Through its 6 Br, Ag shares corners with 6 Pb. Through its 6 Br, Pb shares corners with 6 Ag. That count leaves out K.", "No lower state came from starting with parallel or opposed spins.", "Its electrons could fill whole bands, but these overlap the next by at least 0.95 eV.", "In our runs, under 1% of the halogen-rich crystals that began from a measured structure were metals without moments. So the real crystal may distort, split its valences or take moments, and have a gap, though HSE06 seldom opened one in such a metal's own structure."], "on_the_method": {"known_error": "On compounds with a large volume per atom in our tests, it missed measured formation enthalpies by 0.06 eV per atom and volumes by 1.7% on average. Its competing phases and elements may have used any of our builds. Put on one zero, their energies agreed within 0.13 meV per atom in nine of ten, but about one magnetic run in fifty ended in another state."}}, "run_times": {"relaxation_and_ground_state": ["The learned potential PET-MAD, first guess at the structure, which DFT may not use (20 atoms): 10 s on 4 vCPUs (Intel Xeon).", "r²SCAN+rVV10 single point, 12 runs: from 5 s (20 atoms, 36 k-points, spin-polarised, light settings) to 39 s (20 atoms, 150 k-points) on 16 vCPUs, summing to 3.0 min.", "r²SCAN+rVV10 relaxation (20 atoms, 75 k-points, 5 steps): 48 s on 16 vCPUs (Intel Xeon).", "r²SCAN+rVV10 single point with band energies (20 atoms, 72 k-points, bands at 136 k-points): 38 s on 16 vCPUs (Intel Xeon).", "r²SCAN+rVV10 single point with density of states (20 atoms, 36 k-points, 288-point k-mesh for the density of states): 29 s on 16 vCPUs (Intel Xeon).", "r²SCAN+rVV10+SOC single point with density of states (20 atoms, 36 k-points, 288-point k-mesh for the density of states): 1.9 min on 16 vCPUs (Intel Xeon).", "Together these used 1.8 vCPU-hours."]}}